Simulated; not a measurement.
{"material": "amorphous SiO₂/largely crystalline HfO₂ with an oxide layer of Bi", "family": "dipole layers between amorphous silica and largely crystalline hafnia", "design": {"dopant": "Bi", "codopant": null, "share": 50}, "added_cations_1e14_per_cm2": {"Bi": 7.26}, "method": "Learned potentials made this structure. NEP89 quenched the two films, and PET-MAD relaxed them, and then, with every mass set to 25 u, melted the middle of the stack at 5000 K, held it at 3200 K for 4.5 ps, cooled it to 1400 K in 9 ps and then to 100 K, and relaxed it. r²SCAN at 500 eV (PAW, Γ point, dipole correction) then relaxed it for up to 12 steps, towards 0.12 eV/Å. Atoms tagged 0 stayed where the potentials put them, and those tagged 2 moved as one body. The undoped stacks' and crystalline oxides' values were calculated beforehand in the DFT code, with the same PAW files. A threshold shift is the vacuum step of a blank, which is the same stack with a layer of HfO₂, less this stack's.", "check_against_measurements": "This method missed its check: for six elements, differences between mean shifts were 0.32 V off, where 0.25 was allowed and predicting no change gives 0.44. That supports a large change's direction, and not its size. The other quantities are unchecked. No measured shift was compared for Bi.", "limits": "There is no silicon channel, gate metal or fixed charge, and the layer was put at the interface by hand. The potentials have no explicit long-range electrostatics. PET-MAD's energies favour large dipoles more than r²SCAN's do, so it probably exaggerates differences between layers. The slab's free faces can set its gap. The melt's height is fixed by an assumed volume for each oxide, which the added thickness mostly repeats.", "note": "This is one small glass. Its step scatters from glass to glass by 0.6 to 1.2 V, depending on the layer, so only the mean of many is a prediction. A state's shares are as the DFT code divides it among the atoms, and another division would give other shares.", "zero_of_the_shifts": "The blank only adds HfO₂ to HfO₂, which should shift nothing, yet its vacuum step lies 0.26 ± 0.05 V from that of the stack with no layer, for an unknown cause. So the zero of these shifts is unsure by about that much, and those from the blank were mostly more negative than the measured ones.", "threshold_shift_of_all_cells_V": {"mean": -0.673, "standard_error": 0.064, "cells": 128, "mean_from_the_stack_with_no_layer": -0.408}, "r2SCAN": {"vacuum_step_hafnia_less_silica_eV": 0.277, "slab_gap_eV": 3.064, "highest_filled_state_shares": {"O": 0.81, "Si": 0.0, "Hf": 0.03, "Bi": 0.15}, "lowest_empty_state_shares": {"O": 0.43, "Si": 0.01, "Hf": 0.05, "Bi": 0.51}, "threshold_shift_V": -1.899, "largest_force_left_eV_per_angstrom": 0.07, "dopants": {"Bi": {"effective_coordination_number": 3.92, "oxygen_bond_angstrom": 2.193, "share_of_its_oxygens_on_Si": 0.04, "share_of_its_oxygens_on_Hf": 0.88}}, "Si_O_Si_bridges": 48, "oxygens_on_one_Si": 1, "O_O_bonds": 0}, "structure_from_the_learned_potentials": {"cell_angstrom": [10.5, 10.5, 30.0], "elements": "O Si O Si O O O Si Si Si Si O O O O O O O Si O O O O O O O O Si Si O O O Si Si Si Si O O O O O Si O Si Si O O Si O O O Si Si Si O O Si O O O O O O O O O O Si Si O O Si O O O O Hf O Hf O Hf O O O O O O O Hf O O O O Hf O Hf Hf Hf Hf Hf O O O O O O O O Hf Hf O O O O O O O O Hf Hf O O Hf O Hf O O Hf O Hf O Hf O O Hf O Hf O Hf Hf O Hf O O Bi O Bi O O O O Bi O O Bi Bi O O Bi Bi O O O Bi", "tags": "11100011011101111000110011011101001011001111000111100000000100000100000112211211111112122112122122112222121111211122211212222222211211212212112211111111111111111111", "positions_angstrom": [[8.663, 5.009, 12.323], [3.474, 2.196, 12.205], [6.517, 2.351, 10.21], [8.991, 2.382, 6.571], [5.299, 9.043, 7.47], [9.316, 6.219, 5.485], [4.078, 1.708, 15.765], [8.886, 0.828, 11.701], [4.609, 7.704, 8.053], [2.244, 4.84, 11.581], [6.382, 2.422, 11.828], [1.785, 0.086, 10.58], [9.418, 9.768, 7.832], [10.393, 1.291, 12.141], [7.292, 5.44, 10.241], [3.095, 6.247, 11.563], [4.409, 5.142, 9.686], [3.86, 3.095, 8.358], [1.38, 1.75, 6.93], [6.755, 5.609, 5.478], [3.032, 3.741, 12.515], [4.525, 7.716, 9.68], [10.026, 8.776, 5.484], [5.055, 3.831, 6.219], [6.278, 3.956, 12.228], [8.758, 1.071, 10.11], [8.08, 2.36, 7.925], [4.477, 6.427, 10.66], [9.902, 5.727, 11.568], [9.81, 7.244, 12.159], [10.437, 7.407, 7.683], [7.668, 1.606, 12.454], [5.292, 5.45, 6.151], [2.692, 6.386, 6.502], [2.708, 0.974, 9.598], [8.342, 5.941, 9.111], [5.684, 6.46, 11.722], [9.777, 5.687, 9.948], [0.071, 2.704, 6.843], [8.96, 0.892, 5.866], [2.017, 4.323, 10.054], [1.25, 0.375, 12.072], [0.769, 5.094, 12.16], [10.053, 8.737, 11.683], [9.948, 10.167, 6.334], [8.339, 5.241, 7.67], [8.464, 3.611, 5.652], [7.509, 1.544, 9.193], [8.793, 9.726, 11.998], [0.806, 9.377, 12.543], [5.02, 1.803, 12.508], [4.161, 2.634, 6.836], [5.199, 0.071, 7.985], [8.218, 5.172, 6.051], [0.951, 0.298, 6.332], [2.693, 2.35, 6.164], [10.4, 7.28, 6.052], [2.547, 5.174, 7.595], [3.906, 0.121, 8.963], [10.327, 8.717, 10.085], [8.208, 7.57, 8.952], [5.4, 6.366, 7.518], [3.919, 6.022, 5.468], [6.625, 0.3, 8.693], [1.715, 1.569, 8.493], [3.321, 2.064, 10.615], [4.995, 1.237, 6.859], [9.597, 8.398, 8.682], [3.162, 4.442, 8.923], [3.12, 7.67, 7.396], [1.366, 6.71, 5.65], [7.016, 5.385, 11.949], [2.396, 4.878, 19.537], [1.768, 9.804, 24.528], [1.769, 6.306, 24.532], [8.764, 3.592, 15.522], [9.158, 4.57, 20.361], [1.766, 2.803, 24.528], [6.522, 9.887, 18.959], [10.495, 6.322, 20.789], [3.988, 1.022, 20.377], [1.774, 6.683, 17.037], [0.13, 1.3, 18.825], [4.95, 6.276, 20.774], [4.816, 4.906, 15.758], [4.173, 4.556, 22.519], [3.201, 9.621, 16.154], [9.422, 4.562, 22.517], [2.918, 8.055, 24.104], [5.099, 8.453, 18.749], [0.038, 9.762, 20.795], [9.426, 8.054, 22.519], [5.33, 7.856, 15.334], [2.915, 1.054, 24.101], [6.693, 1.057, 22.715], [4.042, 4.427, 20.462], [0.332, 9.804, 22.999], [5.583, 6.306, 23.003], [4.085, 8.167, 20.407], [1.102, 6.242, 18.832], [9.419, 1.06, 22.516], [1.448, 4.556, 22.714], [9.459, 9.808, 24.467], [9.457, 2.808, 24.468], [7.979, 1.235, 18.592], [9.46, 6.306, 24.474], [2.343, 7.599, 19.656], [6.603, 10.166, 16.833], [6.647, 2.764, 19.209], [8.477, 5.435, 15.03], [6.697, 4.557, 22.713], [2.837, 2.674, 20.579], [0.111, 2.868, 20.878], [0.479, 9.327, 16.246], [4.169, 1.055, 22.518], [7.02, 6.305, 24.531], [4.21, 9.807, 24.476], [5.39, 9.847, 20.879], [1.405, 2.922, 19.148], [8.164, 1.056, 24.1], [7.746, 4.415, 18.832], [4.21, 6.303, 24.472], [8.169, 8.055, 24.103], [1.452, 8.055, 22.712], [2.915, 4.553, 24.102], [7.016, 2.808, 24.53], [6.7, 8.054, 22.714], [5.579, 2.807, 23.002], [7.018, 9.804, 24.529], [9.287, 1.106, 20.336], [5.36, 1.108, 18.934], [5.58, 9.805, 23.003], [4.995, 4.073, 18.707], [8.056, 9.907, 20.409], [0.33, 2.806, 22.999], [7.945, 6.339, 20.438], [8.167, 4.556, 24.102], [1.444, 1.055, 22.712], [4.422, 3.388, 16.841], [0.332, 6.307, 23.003], [8.088, 2.747, 20.676], [9.051, 8.033, 20.35], [4.175, 8.061, 22.521], [4.206, 2.805, 24.471], [1.384, 9.671, 19.072], [2.433, 1.128, 12.918], [5.156, 9.956, 15.326], [10.15, 7.775, 18.583], [9.939, 6.78, 15.21], [6.404, 2.747, 17.007], [2.68, 1.025, 18.556], [1.753, 7.928, 15.431], [5.383, 2.816, 20.901], [7.734, 6.281, 16.607], [4.85, 6.25, 14.2], [6.615, 6.288, 18.535], [2.862, 9.886, 20.616], [7.719, 8.2, 18.65], [9.059, 8.249, 16.666], [8.073, 1.728, 16.407], [6.953, 5.912, 13.672], [2.433, 3.264, 17.328], [10.478, 4.462, 18.786], [2.172, 1.092, 16.408]]}, "structure_after_r2SCAN": {"cell_angstrom": [10.5, 10.5, 30.0], "elements": "O Si O Si O O O Si Si Si Si O O O O O O O Si O O O O O O O O Si Si O O O Si Si Si Si O O O O O Si O Si Si O O Si O O O Si Si Si O O Si O O O O O O O O O O Si Si O O Si O O O O Hf O Hf O Hf O O O O O O O Hf O O O O Hf O Hf Hf Hf Hf Hf O O O O O O O O Hf Hf O O O O O O O O Hf Hf O O Hf O Hf O O Hf O Hf O Hf O O Hf O Hf O Hf Hf O Hf O O Bi O Bi O O O O Bi O O Bi Bi O O Bi Bi O O O Bi", "tags": "11100011011101111000110011011101001011001111000111100000000100000100000112211211111112122112122122112222121111211122211212222222211211212212112211111111111111111111", "positions_angstrom": [[8.636, 5.018, 12.3], [3.466, 2.212, 12.209], [6.511, 2.37, 10.195], [8.991, 2.382, 6.571], [5.299, 9.043, 7.47], [9.316, 6.219, 5.485], [3.901, 1.993, 15.507], [8.88, 0.853, 11.697], [4.609, 7.704, 8.053], [2.22, 4.847, 11.572], [6.378, 2.463, 11.816], [1.782, 0.082, 10.569], [9.418, 9.768, 7.832], [10.392, 1.301, 12.126], [7.281, 5.446, 10.221], [3.066, 6.255, 11.525], [4.408, 5.15, 9.665], [3.86, 3.095, 8.358], [1.38, 1.75, 6.93], [6.755, 5.609, 5.478], [2.997, 3.748, 12.504], [4.49, 7.73, 9.667], [10.026, 8.776, 5.484], [5.055, 3.831, 6.219], [6.257, 3.995, 12.207], [8.755, 1.082, 10.102], [8.08, 2.36, 7.925], [4.449, 6.434, 10.641], [9.873, 5.732, 11.555], [9.757, 7.256, 12.111], [10.437, 7.407, 7.683], [7.671, 1.651, 12.437], [5.292, 5.45, 6.151], [2.692, 6.386, 6.502], [2.709, 0.977, 9.604], [8.342, 5.941, 9.111], [5.677, 6.501, 11.653], [9.777, 5.683, 9.93], [0.071, 2.704, 6.843], [8.96, 0.892, 5.866], [2.011, 4.317, 10.042], [1.244, 0.379, 12.06], [0.748, 5.118, 12.142], [10.026, 8.752, 11.671], [9.948, 10.167, 6.334], [8.339, 5.241, 7.67], [8.464, 3.611, 5.652], [7.503, 1.552, 9.196], [8.773, 9.749, 11.988], [0.789, 9.381, 12.517], [5.019, 1.831, 12.481], [4.161, 2.634, 6.836], [5.199, 0.071, 7.985], [8.218, 5.172, 6.051], [0.951, 0.298, 6.332], [2.693, 2.35, 6.164], [10.4, 7.28, 6.052], [2.547, 5.174, 7.595], [3.906, 0.121, 8.963], [10.324, 8.737, 10.074], [8.208, 7.57, 8.952], [5.4, 6.366, 7.518], [3.919, 6.022, 5.468], [6.625, 0.3, 8.693], [1.715, 1.569, 8.493], [3.318, 2.07, 10.613], [4.995, 1.237, 6.859], [9.597, 8.398, 8.682], [3.162, 4.442, 8.923], [3.12, 7.67, 7.396], [1.366, 6.71, 5.65], [6.993, 5.429, 11.945], [2.14, 5.167, 19.33], [1.501, 10.123, 24.322], [1.502, 6.625, 24.326], [8.741, 3.8, 15.453], [8.904, 4.877, 20.165], [1.499, 3.122, 24.323], [6.262, 10.194, 18.786], [10.234, 6.635, 20.58], [3.735, 1.333, 20.175], [1.587, 6.893, 16.879], [-0.094, 1.598, 18.622], [4.698, 6.586, 20.548], [4.615, 5.232, 15.589], [3.906, 4.875, 22.313], [3.052, 9.853, 15.926], [9.156, 4.881, 22.312], [2.652, 8.374, 23.898], [4.835, 8.776, 18.546], [-0.217, 10.072, 20.583], [9.159, 8.373, 22.313], [5.557, 8.152, 15.345], [2.648, 1.373, 23.895], [6.427, 1.376, 22.509], [3.793, 4.732, 20.253], [0.066, 10.123, 22.793], [5.317, 6.625, 22.797], [3.825, 8.475, 20.21], [0.849, 6.538, 18.666], [9.152, 1.38, 22.31], [1.181, 4.875, 22.508], [9.192, 10.127, 24.261], [9.19, 3.128, 24.262], [7.758, 1.544, 18.403], [9.194, 6.625, 24.268], [2.086, 7.898, 19.48], [6.381, 10.533, 16.67], [6.406, 3.077, 19.014], [8.456, 5.628, 14.979], [6.431, 4.876, 22.507], [2.579, 2.976, 20.351], [-0.143, 3.187, 20.657], [0.286, 9.566, 16.029], [3.902, 1.374, 22.312], [6.753, 6.624, 24.326], [3.943, 10.126, 24.27], [5.131, 10.161, 20.67], [1.163, 3.236, 18.914], [7.898, 1.375, 23.894], [7.472, 4.744, 18.668], [3.943, 6.622, 24.266], [7.902, 8.374, 23.897], [1.186, 8.374, 22.507], [2.648, 4.872, 23.897], [6.75, 3.127, 24.324], [6.433, 8.373, 22.508], [5.313, 3.126, 22.796], [6.752, 10.124, 24.323], [9.056, 1.419, 20.144], [5.121, 1.427, 18.732], [5.314, 10.124, 22.798], [4.737, 4.359, 18.489], [7.8, 10.222, 20.218], [0.063, 3.125, 22.794], [7.68, 6.675, 20.23], [7.9, 4.875, 23.896], [1.177, 1.374, 22.506], [4.219, 3.665, 16.621], [0.065, 6.626, 22.797], [7.833, 3.047, 20.483], [8.79, 8.35, 20.152], [3.908, 8.38, 22.316], [3.94, 3.124, 24.265], [1.14, 9.976, 18.874], [2.432, 1.124, 12.896], [4.995, 10.215, 15.153], [9.889, 8.067, 18.359], [9.848, 7.059, 15.05], [6.222, 3.061, 16.788], [2.465, 1.3, 18.326], [1.497, 8.094, 15.254], [5.125, 3.135, 20.693], [7.687, 6.518, 16.503], [4.863, 6.667, 14.163], [6.358, 6.612, 18.331], [2.599, 10.2, 20.422], [7.468, 8.526, 18.427], [8.818, 8.54, 16.472], [7.878, 1.958, 16.262], [6.926, 6.032, 13.607], [2.223, 3.526, 17.084], [10.215, 4.766, 18.575], [2.013, 1.326, 16.197]]}, "run_times": ["melt and quench of 2 cells with the learned potential PET-MAD, 64 runs (164 atoms): 2,056 to 6,137 s each on 4 vCPUs (AMD EPYC, Intel Xeon).", "r²SCAN relaxation, 128 runs (164 atoms): 102 to 1,683 s each on 16 vCPUs (AMD EPYC, Intel Xeon).", "HSE06 single point, 4 runs (164 atoms): 392 to 1,036 s each on 16 vCPUs (AMD EPYC, Intel Xeon)."]}